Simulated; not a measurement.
{"step": "Cu(CF3C(O)CC(CF3)O)(hfac)* → Cu(hfac)* + CF3C(O)CC(CF3)O*", "abbreviations": {"hfac": "hexafluoroacetylacetonate, C5HO2F6"}, "face": "θ-CuAl₂(001)", "about": "Part of a network of reactions for the thermal atomic layer deposition of CuAl2 on itself. The slab was cut from the crystal at rev-vdW-DF2's lattice (a = 6.044, c = 4.870 Å), and is 7.1 Å thick, with its lowest 55% of atoms held and Al outermost. In rev-vdW-DF2 it had the lowest surface energy of 29 endings of 9 low-index faces that aren't polar, each in its smallest cell, at chemical potentials midway between those of the film's equilibria with its two neighbouring solids. In rev-vdW-DF2's tests of this slab with Cl, CO and an adatom, a finer k-mesh than the energies' moved an energy of adsorption by up to 0.07 eV (5.8%), a wider cell (where the site was the same) by 0.02 eV (1.8%), and more held layers by 0.10 eV (8.0%), where the percentages are of those energies' mean size. The film is taken to be this form of the crystal, though it may grow in another, or be amorphous.", "method": "Plane-wave PAW DFT in our DFT code. rev-vdW-DF2 made the structures and vibrations, from starts that learned potentials proposed, and r²SCAN+rVV10, optB88-vdW and RPBE are single points on those structures. optB88-vdW is close kin to rev-vdW-DF2, so their agreement shows little, and RPBE has no dispersion, so it binds large fragments too weakly. A star marks what is adsorbed. Each fragment is alone in its cell on a clean face, where a film that grows is crowded and rough. Energies are electronic, with no zero-point energy unless they say so. The slab is Al80Cu30, with its lowest 60 atoms held, in a cell of 1.83 nm² by 25 Å, with a dipole correction. Its k-mesh is 2×2 shifted for structures and 3×3 for energies, which are extrapolated from a Gaussian smearing of 0.2 eV. Each energy had a search for lower electronic states. rev-vdW-DF2's also tested for a magnet, and the other methods have spin only where it found one. Wavenumbers are with the slab held still, so by the reduced mass the stretch of a bond to one of its atoms is too low, by up to about half where that atom is much the lighter. Reactants and products are each at their lowest found, and apart, from runs that aren't among those timed here. Atoms count as bonded within 1.22 times the sum of their covalent radii plus 0.1 Å, and hollows of different stacking aren't told apart.", "search": "The learned potential PET-MAD began 32 scans, and refined the lowest, which it also tried at 24 other places. Another learned potential climbed from 32 copies of the lowest tops. DFT tried 2 of the lowest paths, and a lower one may exist. Moves between sites and conformers are taken to be faster than the step. One calculator jumped between all these structures, which is the likely cause of any warning on its trajectory's energy.", "known_errors": ["Against 15 barriers of small molecules on Ru, Rh, Ir and NiAl, derived from measurements (three are those of functionals that match molecular beams, one of them RPBE), the mean absolute error was 0.41 eV (46% of the mean size) in rev-vdW-DF2, 0.50 (55%) in r²SCAN+rVV10, 0.35 (39%) in optB88-vdW and 0.16 (18%) in RPBE. On average rev-vdW-DF2 put the 7 from the gas 0.56 eV (77%) too low, the 5 splittings on the surface 0.29 eV (31%) too low and the 3 recombinations 0.28 eV (22%) too high. In rev-vdW-DF2, 29 differences between them of over 0.2 eV (0.87 on average) were 58% off, and 86% had the right sign. So rev-vdW-DF2 missed our pass mark (0.2 eV and 25%, with differences under 50% off and 85% right in sign). RPBE met it. Trends between faces are barely tested. No measured case had a halogen, a precursor or a large ligand, or was on Mo or a silicide.", "In all 26 whole reactions that were checked against tabulated enthalpies (of metal halides, carbonyls and RuO₄), all four methods put the way from the gaseous precursor to the film too far uphill, by a mean 1.6 to 1.9 eV a molecule (47% to 57% of the mean size). Their spread doesn't show this error, and how it's shared among the steps is unknown.", "A random 162 steps were searched again on PET-MAD alone, about three times as hard and from another seed. In rev-vdW-DF2 its top was over 0.1 eV lower (about 14% of a typical barrier) in 24, and that much higher in 11. Only 10 of the lower ones were converged saddles that lead to the products, and those were at most 0.5 eV lower.", "As a test of the program alone, VASP made r²SCAN+rVV10 single points on the same structures for 1099 steps of smaller fragments without spin. Its barriers differed from our DFT code's by a mean 0.004 eV (0.6% of their mean size), and by at most 0.03."], "outcome": "The top is a saddle that was converged on DFT's forces, with a negative curvature along its mode. DFT relaxations from its two sides gave the structures before and after it. Those could stop at 0.05 eV/Å, so either may be a shelf and no true minimum.", "top_above_the_reactants_eV": {"rev-vdW-DF2": 0.74, "r²SCAN+rVV10": 0.79, "optB88-vdW": 0.72, "RPBE": 0.33, "range": "0.46 eV, 71% of their mean size (0.07 eV without RPBE)"}, "reaction_energy_eV": {"rev-vdW-DF2": -0.98, "r²SCAN+rVV10": -0.9, "optB88-vdW": -0.99, "RPBE": -1.16, "range": "0.26 eV, 26% of their mean size (0.09 eV without RPBE)", "signs": "agree"}, "rates": {"about": "By transition-state theory, at kT/h over the highest in free energy of the top and the two sides, with no tunnelling, diffusion or count of equivalent paths. Where two fragments meet, a constant is per site, and is to be multiplied by both coverages. The adsorbate's atoms vibrate harmonically on a rigid slab, with imaginary modes and those under 50 cm⁻¹ raised to that, which understates the entropy of what is loosely bound.", "°C": [200, 300, 400], "forward": {"rev-vdW-DF2_zero_point_change_to_the_top_eV": 0.02, "rev-vdW-DF2_prefactor_over_the_top_at_300_°C_per_s": "1.9e+13", "log10_rate_constant_per_s": {"rev-vdW-DF2": [5.1, 6.5, 7.6], "r²SCAN+rVV10": [4.6, 6.2, 7.2], "optB88-vdW": [5.3, 6.7, 7.7], "RPBE": [9.5, 10.2, 10.6], "range": [4.9, 4.0, 3.4], "range_without_RPBE": [0.7, 0.5, 0.5]}}, "backward": {"rev-vdW-DF2_zero_point_change_to_the_top_eV": 0.03, "rev-vdW-DF2_prefactor_over_the_top_at_300_°C_per_s": "2.4e+13", "log10_rate_constant_per_s": {"rev-vdW-DF2": [-5.3, -2.0, 0.3], "r²SCAN+rVV10": [-5.0, -1.7, 0.5], "optB88-vdW": [-5.2, -2.0, 0.3], "RPBE": [-2.8, 0.0, 2.0], "range": [2.5, 2.0, 1.7], "range_without_RPBE": [0.3, 0.3, 0.2]}}}, "in_rev-vdW-DF2": {"apart": {"Cu(CF3C(O)CC(CF3)O)(hfac)*": "Cu to 3 Al and 1 Cu; O to 1 Al (×2); C to 1 Al (×2); O to 2 Al (×2)", "Cu(hfac)*": "Cu to 3 Al and 1 Cu; O to 1 Al; C to 1 Al; O to 2 Al", "CF3C(O)CC(CF3)O*": "O to 1 Al; C to 1 Al; C to 2 Al; O to 2 Al"}, "along_the_path": {"before": {"eV_against_the_top_on_the_structures_mesh": -0.25, "parting_Cu1–C18_Å": 1.93, "bonded": "Cu to 3 Al; O to 1 Al (×4); C to 1 Al (×2)"}, "top": {"eV_against_the_top_on_the_structures_mesh": 0.0, "parting_Cu1–C18_Å": 2.28, "bonded": "Cu to 4 Al and 2 Cu; O to 1 Al (×4); C to 1 Al (×2)"}, "after": {"eV_against_the_top_on_the_structures_mesh": -1.02, "parting_Cu1–C18_Å": 4.75, "bonded": "Cu to 6 Al and 2 Cu; O to 1 Al (×4); C to 1 Al; C to 2 Al"}}, "at_the_top": {"bonds_to_the_slab_Å": {"Cu1–Al(s)": [2.32, 2.5, 2.55, 2.95], "Cu1–Cu(s)": [2.75, 2.77], "O2–Al(s)": [1.78], "C6–Al(s)": [2.13], "O7–Al(s)": [1.79], "O16–Al(s)": [1.85], "C18–Al(s)": [2.14], "O20–Al(s)": [1.81]}, "own_bonds_Å": {"O2–C3": 1.35, "C3–C4": 1.34, "C4–C6": 1.49, "Cu1–O7": 2.2, "C6–O7": 1.45, "C6–C8": 1.53, "C8–F9": 1.37, "C8–F10": 1.35, "C8–F11": 1.36, "C3–C12": 1.51, "C12–F13": 1.35, "C12–F14": 1.35, "C12–F15": 1.38, "O16–C17": 1.29, "Cu1–C18": 2.28, "C17–C18": 1.41, "C18–C19": 1.39, "C19–O20": 1.3, "C19–C21": 1.54, "C21–F22": 1.36, "C21–F23": 1.35, "C21–F24": 1.35, "C17–C25": 1.54, "C25–F26": 1.35, "C25–F27": 1.34, "C25–F28": 1.36}, "bader_charge_e": -4.42, "bader_charges_e": {"Cu1": -0.13, "O2": -1.33, "C3": 0.57, "C4": -0.02, "C6": -0.03, "O7": -1.27, "C8": 1.69, "F9": -0.67, "F10": -0.62, "F11": -0.64, "C12": 1.71, "F13": -0.62, "F14": -0.63, "F15": -0.64, "O16": -1.31, "C17": 0.76, "C18": -0.53, "C19": 0.74, "O20": -1.34, "C21": 1.76, "F22": -0.62, "F23": -0.61, "F24": -0.63, "C25": 1.77, "F26": -0.61, "F27": -0.63, "F28": -0.62}, "work_function_eV": {"clean": 4.06, "with_it": 5.04}, "d_band_centre_of_the_bonded_atoms_when_clean_eV": -3.82, "largest_move_of_a_slab_atom_Å": 0.8, "wavenumbers_cm-1": "14 21 31 39 42 48 49 55 59 65 74 79 82 95 104 123 130 138 142 157 171 178 196 206 226 243 267 277 287 291 303 308 331 359 364 416 435 465 474 476 484 496 501 503 517 537 554 594 600 619 644 662 676 684 685 694 726 745 779 826 842 848 930 995 1030 1047 1063 1068 1072 1085 1112 1123 1132 1139 1158 1164 1233 1255 1277 1332 1378 1499 1654 3105", "structure_Å": "Cu1 0.00 0.00 0.78; O2 -1.63 -1.38 2.05; C3 -2.53 -0.96 2.97; C4 -3.06 0.27 3.04; H5 -3.81 0.45 3.81; C6 -2.72 1.43 2.18; O7 -1.34 1.46 1.73; C8 -2.94 2.67 3.05; F9 -2.56 3.84 2.43; F10 -2.24 2.64 4.21; F11 -4.25 2.82 3.37; C12 -2.94 -2.06 3.91; F13 -1.86 -2.61 4.53; F14 -3.80 -1.66 4.86; F15 -3.55 -3.09 3.23; O16 2.99 1.56 2.00; C17 2.18 0.73 2.56; C18 1.86 -0.53 2.00; C19 1.92 -1.78 2.60; O20 1.70 -2.91 1.99; C21 2.49 -2.04 4.00; F22 3.49 -2.96 3.93; F23 1.54 -2.52 4.82; F24 3.02 -0.93 4.56; C25 1.47 1.35 3.78; F26 2.36 1.69 4.74; F27 0.55 0.53 4.31; F28 0.84 2.50 3.40; Al(s) -0.14 0.09 -2.16; Cu(s) 1.32 1.77 -0.90; Cu(s) 0.04 -2.14 -0.94; Al(s) -1.98 -1.45 0.31; Al(s) 2.04 -0.63 -0.13; Al(s) -0.84 2.35 0.26; Al(s) -3.90 1.42 0.40; Al(s) 3.59 1.86 0.28; Al(s) 1.74 -3.55 0.29"}}, "notes": ["Past the top further bonds part, to give Cu* + hfac* + CF3C(O)CC(CF3)O*, so the path doesn't end at the equation's products, and any backward rate follows only from detailed balance."], "doubts": ["Some of these results are doubtful; see the notes after them."], "notes_on_the_results": {"doubts": ["On a rigid slab the saddle has no imaginary mode, so its lowest one is left out of the rates.", "The top moves an atom of the slab by 0.8 Å, so it doesn't simply lie on the face as that was cut."]}, "run_times": ["a search for a fragment's poses with the learned potential PET-MAD (138 atoms): 2,937 s on 16 vCPUs (AMD EPYC).", "a search for a step's saddles with the learned potential PET-MAD (138 atoms): 3,052 s on 16 vCPUs (AMD EPYC).", "rev-vdW-DF2 search for a saddle and its ends in our DFT code, with the learned potential PET-MAD choosing the steps (138 atoms): 1,206 s on 16 vCPUs (AMD EPYC).", "rev-vdW-DF2 relaxation of a slab in our DFT code (110 atoms): 31 s on 16 vCPUs (AMD EPYC).", "rev-vdW-DF2 single point on a slab in our DFT code, with a search for lower electronic states, 3 runs (110 to 138 atoms): 31 to 304 s each on 16 vCPUs (AMD EPYC).", "r²SCAN+rVV10 single point on a slab in our DFT code, with a search for lower electronic states, 2 runs (110 to 138 atoms): 165 to 227 s each on 16 vCPUs (AMD EPYC).", "optB88-vdW single point on a slab in our DFT code, with a search for lower electronic states, 2 runs (110 to 138 atoms): 66 to 116 s each on 16 vCPUs (AMD EPYC).", "RPBE single point on a slab in our DFT code, with a search for lower electronic states, 2 runs (110 to 138 atoms): 41 to 98 s each on 16 vCPUs (AMD EPYC).", "searches for saddles and their ends with a learned potential, and not DFT (138 atoms): 31 s on one shared H100.", "rev-vdW-DF2 force constants of an adsorbate by finite differences in our DFT code, 5 runs (138 atoms): 861 to 1,317 s each on 16 vCPUs (AMD EPYC)."]}